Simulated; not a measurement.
{"formula": "Cs2PtCl4", "space_group": "P4/mmm", "property": "lattice thermal conductivity", "of": {"temperature_K": 300}, "method": {"name": "the phonons' Boltzmann equation with three-phonon, four-phonon and isotope scattering, and wave-like tunnelling between branches, on forces from r²SCAN+rVV10", "program": "The DFT code, phono3py 4.13 and FourPhonon 1.3, with our own scripts for the force constants", "known_error": "In our test of r²SCAN near 300 K on 7 crystals with such strongly damped phonons, it was typically a factor of 1.4 from the measured value, and mostly too low."}, "notes": ["The crystal is taken as perfectly ordered, and any mixing of its elements on one kind of site, as in a solid solution, would usually lower the conductivity, and greatly if their masses differ widely.", "The conductivity is a mean over directions, for the perfect lattice as it is at 0 K, whether or not that survives to this temperature.", "The force constants were fitted to the forces in 98 randomly displaced supercells, with Born charges found by perturbation theory with r²SCAN.", "The strongest bonds set the cubic forces' share, which says little of a loosely held atom.", "The carriers' medians are weighted by the heat that each mode carries, and that of the free path needn't be the product of the other two. These medians follow whichever modes still carry the heat, so more scattering can raise them.", "Branches are counted from the lowest at each wavevector.", "The phonons' mesh has 1,815 wavevectors, and a listed mode's share of the heat is that of all its equivalent wavevectors together. The modes nearest Γ also stand for the longer waves that the mesh misses, so their shares, and those of the lowest frequencies, depend on the mesh. The four-phonon rates are sampled at random, so the lifetime and share of a mode that is scattered mostly that way can be far off.", "Tunnelling between branches is in the conductivity, and is left out of the shares of the heat and of the medians.", "Wavevectors q are in the reciprocal axes of the conventional cell.", "The values leave out spin–orbit coupling.", "The remaining notes are on the crystal's structure and ground state.", "In our tests on compounds of Rh, Ir, Pd, Pt or Au with oxygen or a halogen, the gap in r²SCAN+rVV10 was typically 30 to 50% narrower than HSE06's, which may itself be too wide.", "With spin–orbit coupling a gap in r²SCAN+rVV10 is usually too narrow, so it needn't be nearer the real one than the gap without."], "caution": "Some of these results are doubtful; see the notes after them.", "values": {"conductivity_W_per_m_K": 0.82, "conductivity_by_axis_W_per_m_K": {"a": 0.75, "b": 0.75, "c": 0.96}, "isotopically_pure_conductivity_W_per_m_K": 0.82, "conductivity_in_100_nm_grains_W_per_m_K": 0.64, "conductivity_by_axis_within_one_100_nm_grain_W_per_m_K": {"a": 0.58, "b": 0.58, "c": 0.76}, "frequency_below_which_heat_is_carried_in_100_nm_grains_cm-1": {"50%": 26, "90%": 52}, "percent_of_heat_by_the_lowest_three_branches_in_100_nm_grains": 81, "lattice_thermal_diffusivity_mm2_per_s": 0.74, "isochoric_heat_capacity_MJ_per_m3_K": 1.11, "heat_carriers": {"median_free_path_nm": 16, "median_speed_km_per_s": 1.3, "median_lifetime_ps": 12, "percent_of_heat_capacity_that_carries_half_the_heat": 1.5}, "frequency_below_which_heat_is_carried_cm-1": {"50%": 22, "90%": 49}, "percent_of_heat_by_frequency_cm-1": {"0 to 10": 15, "10 to 20": 29, "20 to 30": 25, "30 to 40": 15, "40 to 50": 7, "50 to 60": 4, "over 60": 5}, "percent_of_heat_by_branch": {"1": 36, "2": 20, "3": 30, "4": 3, "5": 4, "6": 2, "7 to 21": 5}, "modes_that_carry_the_most_heat": [{"branch": 3, "at": "q = (1/11, 0, 0)", "equivalent_wavevectors": 4, "frequency_cm-1": 10, "speed_km_per_s": 2.2, "lifetime_ps": 120, "percent_of_heat": 5.5}, {"branch": 1, "at": "q = (1/11, 0, 1/15)", "equivalent_wavevectors": 8, "frequency_cm-1": 7, "speed_km_per_s": 1.2, "lifetime_ps": 130, "percent_of_heat": 3.0}, {"branch": 3, "at": "q = (0, 0, 1/15)", "equivalent_wavevectors": 2, "frequency_cm-1": 12, "speed_km_per_s": 2.5, "lifetime_ps": 88, "percent_of_heat": 2.8}, {"branch": 3, "at": "q = (1/11, 0, 1/15)", "equivalent_wavevectors": 8, "frequency_cm-1": 16, "speed_km_per_s": 2.5, "lifetime_ps": 25, "percent_of_heat": 2.6}, {"branch": 3, "at": "q = (1/11, 1/11, 0)", "equivalent_wavevectors": 4, "frequency_cm-1": 13, "speed_km_per_s": 2.1, "lifetime_ps": 50, "percent_of_heat": 1.8}, {"branch": 1, "at": "q = (1/11, 1/11, 0)", "equivalent_wavevectors": 4, "frequency_cm-1": 8, "speed_km_per_s": 1.4, "lifetime_ps": 120, "percent_of_heat": 1.7}, {"branch": 3, "at": "q = (1/11, 1/11, 1/15)", "equivalent_wavevectors": 8, "frequency_cm-1": 19, "speed_km_per_s": 2.4, "lifetime_ps": 17, "percent_of_heat": 1.5}, {"branch": 1, "at": "q = (2/11, 1/11, 1/15)", "equivalent_wavevectors": 16, "frequency_cm-1": 13, "speed_km_per_s": 1.5, "lifetime_ps": 28, "percent_of_heat": 1.5}], "heat_capacity_weighted_anharmonic_linewidth_percent_of_frequency": 6.6, "cubic_forces_at_classical_thermal_displacements_percent_of_harmonic": 25, "four_phonon_percent_of_heat_carrying_phonons_scattering": 15, "tunnelling_percent_of_conductivity": 11}, "structure": {"cell": {"a": 7.274, "c": 4.703}, "sites": [["Cs", "2e", 0, 0.5, 0.5], ["Pt", "1a", 0, 0, 0], ["Cl", "4j", 0.2251, 0.2251, 0]], "relaxed_in": "r²SCAN+rVV10", "starting_structure": "a calculated one from the Materials Project"}, "ground_state": {"method": "r²SCAN+rVV10", "program": "dft", "energy_above_hull_meV_per_atom": 45, "magnetic_order": "none"}, "notes_on_the_results": {"notes": ["The conductivity would be 18% higher without four-phonon scattering, and 1% higher in the relaxation-time approximation.", "Our own correction for the longest sound waves, which phono3py's mesh samples poorly, gives 8% of the conductivity.", "The grains' walls are taken to scatter every phonon. The conductivity in grains includes 0.09 W/(m K) of tunnelling, which was calculated again with the walls' scattering added to the modes' widths. The values by axis within one grain include tunnelling.", "Tunnelling isn't calculated again for the mean values without four-phonon scattering and with one isotope of each element, but is held at 0.09 W/(m K).", "By the fitted force constants, the lowest optical mode at Γ is 57 cm⁻¹, moving the atoms mostly perpendicular to c, with 71% of its kinetic energy on Cs and 21% on Pt; and the lowest mode of the waves that double the cell, at M, is 12 cm⁻¹, moving the atoms mostly perpendicular to c, with 83% of its kinetic energy on Cs and 17% on Cl. Under 40 cm⁻¹ the fit can be off by tens of cm⁻¹, and can hide a weak instability. A mode can be low because its atoms are heavy, so these shares needn't show which atom is held most loosely.", "At 300 K its phonons are strongly damped. Heat then also shifts their frequencies, which is left out, and can change the value by a third or more.", "A separate calculation of its harmonic spectrum, by frozen waves, found no imaginary mode at its own wavevectors.", "The remaining notes are on the crystal's structure and ground state.", "The crystal's relaxation began in space group Cmcm with 14 atoms in the primitive cell, and ended within 0.03 Å of the higher symmetry of space group P4/mmm."]}, "run_times": {"this_property": ["Drawing of randomly displaced supercells: 1 s on 4 vCPUs (AMD EPYC).", "r²SCAN+rVV10 single point, 60 runs: from 5 s (35 atoms, 4 k-points) to 12 s (35 atoms, 6 k-points) on 16 vCPUs (AMD EPYC), summing to 8.2 min.", "r²SCAN+rVV10 single point, 42 runs: from 11 s (21 atoms, 6 k-points) to 20 s (28 atoms, 6 k-points) on 4 vCPUs (AMD EPYC), summing to 11 min.", "r²SCAN DFPT permittivity and Born charges with their ground state (7 atoms, 72 k-points, further k-points of its own for the field's response): 21 s on 4 vCPUs (AMD EPYC).", "phono3py and FourPhonon, phonon Boltzmann transport with three-phonon scattering and randomly sampled four-phonon processes, after a fit of force constants to given forces (7 atoms, 1,815 three-phonon q-points): 3.9 min on 16 vCPUs (AMD EPYC).", "Together these used 4.0 vCPU-hours."]}}